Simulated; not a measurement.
{"formula": "LiAgRuBr6", "space_group": "P-31c", "property": "Bader charges", "method": {"name": "r²SCAN+rVV10, with Bader's analysis of the density", "program": "our DFT code", "known_error": "In our tests on over 100 crystals, our DFT code's and VASP's mean charges of an element differed by 0.01 e in the median, and by about 0.3 e at most, in perchlorates, where our DFT code's match a calculation with all the electrons."}, "notes": ["A Bader charge is not an oxidation state: in a salt it's usually smaller, and in an alloy it also counts how the atoms share the space.", "Our own script averages the atoms' charges, and gives any maximum of the density on a bond between two like atoms of a non-metal or metalloid to those atoms.", "Electrons between the atoms, as in an electride, count as an atom's unless the density has a maximum there.", "The remaining notes are on the crystal's structure and ground state.", "Without a U, r²SCAN+rVV10 can turn an insulating oxide or halide with moments into a metal.", "r²SCAN+rVV10 can give a metal moments that are too large, or that the real one lacks, and can choose the wrong order."], "caution": "The crystal's structure or ground state is in some doubt; see the notes after the results.", "structure": {"cell": {"a": 6.565, "c": 12.002}, "sites": [["Li", "2c", "1/3", "2/3", 0.25], ["Ag", "2b", 0, 0, 0], ["Ru", "2d", "2/3", "1/3", 0.25], ["Br", "12i", 0.0171, 0.3638, 0.6299]], "relaxed_in": "r²SCAN+rVV10", "starting_structure": "a calculated one from the Alexandria database"}, "values": {"mean_charges_e": {"Li": 0.9, "Ag": 0.59, "Ru": 1.05, "Br": -0.42}, "mean_basin_volumes_Å3": {"Li": 3.6, "Ag": 19.3, "Ru": 14.2, "Br": 31.1}}, "ground_state": {"method": "r²SCAN+rVV10", "program": "our DFT code", "energy_above_hull_meV_per_atom": 8, "magnetic_order": "antiferromagnetic", "kind_of_order_is_decided_in_this_method": false}, "notes_on_the_results": {"notes": ["The remaining notes are on the crystal's structure and ground state.", "The magnetic order is undecided, since the lowest states are too close to rank with confidence.", "The Ru ions lie on a symmetry axis and, by a rough count from the net moment, may have their d level partly filled. Uniform strains that split it led to no clearly lower state, but no run started from a Jahn–Teller distortion that alternates from ion to ion. So r²SCAN+rVV10 could have missed a gap that needs such a distortion, or an order of the orbitals or charges.", "The ground state leaves out spin–orbit coupling, which is strong on Ru, and can change or remove the moments, and with them the order and any gap."]}, "run_times": {"this_property": ["Our DFT code, r²SCAN+rVV10 single point with Bader charges (18 atoms, 256 k-points, spin-polarised): 1.7 min on 16 vCPUs (Intel Xeon)."]}}